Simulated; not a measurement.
{"formula": "Ca3Al2Si3O12", "space_group": "Ia-3d", "property": "the elastic constants, and the bulk, shear and Young's moduli", "method": {"name": "small strains, starting from the crystal as relaxed in revPBE", "program": "our DFT code", "run_in": "revPBE", "as_run": ["Our DFT code strained the relaxed crystal, in revPBE."], "in_general": "The cell is strained slightly along each independent direction, its atoms are relaxed, and the elastic constants are read from the stresses, in the ground state's own method and magnetic order. The moduli are Hill's means for a dense polycrystal at 0 K. They say how a perfect crystal gives at first, and nothing of when it yields or breaks. Our DFT code, VASP or ABINIT gives the forces and stresses, and our own scripts fit the constants to them. Outside our DFT code they also relax the atoms, and they correct VASP's stress for its cutoff."}, "notes": ["Our DFT code strained the relaxed crystal, in revPBE."], "values": {"bulk_modulus_in_GPa": 143, "shear_modulus_in_GPa": 92, "Young's_modulus_in_GPa": 228}, "structure": {"cell": {"a": 12.047}, "sites": [["Ca", "24c", 0.125, 0, 0.25], ["Al", "16a", 0, 0, 0], ["Si", "24d", 0.375, 0, 0.25], ["O", "96h", 0.038, 0.0442, 0.6516]], "relaxed_in": "revPBE", "starting_structure": "a measured one from the Crystallography Open Database"}, "notes_on_the_results": {"notes": ["Elastic constants in GPa (atoms relaxed under strains of about 1%): C₁₁ = 271, C₁₂ = 79.7, C₄₄ = 90.3.", "A polycrystal, by Hill's mean: bulk modulus 143 GPa, shear modulus 92.3 GPa, Young's modulus 228 GPa, Poisson's ratio 0.23."]}, "run_times": {"this_calculation": ["Our DFT code, revPBE relaxation in a fixed cell for the elastic constants, 3 runs (80 atoms, 3×3×3 k-mesh): from 10 s (3 steps) to 43 s (5 steps) on 16 vCPUs, summing to 77 s."]}}